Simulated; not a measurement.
{"formula": "CsCuCdF6", "space_group": "Imma", "property": "Bader charges", "method": {"name": "r²SCAN, with Bader's analysis of the density", "program": "our DFT code", "known_error": "In our tests on over 100 crystals, our DFT code's and VASP's mean charges of an element differed by 0.01 e in the median, and by about 0.3 e at most, in perchlorates, where our DFT code's match a calculation with all the electrons."}, "notes": ["Sites are numbered by element in the order of the structure's list, and are given only where an element's atoms differ by 0.05 e or more.", "A Bader charge is not an oxidation state: in a salt it's usually smaller, and in an alloy it also counts how the atoms share the space.", "Our own script averages the atoms' charges, and gives any maximum of the density on a bond between two like atoms of a non-metal or metalloid to those atoms.", "The remaining notes are on the crystal's structure and ground state.", "r²SCAN can choose the wrong magnetic order, or give one to a crystal that really has none."], "caution": "The crystal's structure or ground state is in some doubt; see the notes after the results.", "values": {"mean_charges_e": {"Cs": 0.95, "Cu": 1.77, "Cd": 1.52, "F": -0.71}, "charges_of_unlike_sites_e": {"F1": -0.66, "F2": -0.77, "F3": -0.7}, "mean_basin_volumes_Å3": {"Cs": 37.2, "Cu": 6.9, "Cd": 14.4, "F": 14.7}}, "structure": {"cell": {"a": 7.484, "b": 7.66, "c": 10.278}, "sites": [["Cs", "4e", 0, 0.25, 0.6037], ["Cu", "4c", 0.25, 0.25, 0.25], ["Cd", "4a", 0, 0, 0], ["F", "4e", 0, 0.25, 0.2606], ["F", "4e", 0, 0.25, 0.9001], ["F", "16j", 0.2405, 0.0769, 0.1208]], "relaxed_in": "r²SCAN", "starting_structure": "a calculated one from the Alexandria database"}, "ground_state": {"method": "r²SCAN", "program": "our DFT code", "energy_above_hull_meV_per_atom": 0, "magnetic_order": "antiferromagnetic"}, "notes_on_the_results": {"notes": ["The remaining notes are on the crystal's structure and ground state.", "Without a U, the gap in r²SCAN of a compound with moments on an open d shell can be several times too narrow."]}, "run_times": {"this_property": ["Our DFT code, r²SCAN single point with Bader charges (18 atoms, 5×5×5 k-mesh, spin-polarised): 15 s on 16 vCPUs (AMD EPYC)."]}}